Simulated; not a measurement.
{"formula": "Ni3S2", "space_group": "R32", "property": "relaxed structure and ground state", "method": {"name": "PBE", "program": "dft", "in_general": "The crystal is relaxed with density functional theory in a plane-wave PAW code, using PBE, a GGA functional, with spin. DFT starts from a learned potential's guess (PET-MAD or PET-OMat) where that lies near the starting structure, and from the starting structure too where the guess goes far. A few collinear magnetic orders are tried wherever a moment survives, and the relaxation keeps the starting symmetry unless such an order lowers it. All this is at 0 K, for perfectly ordered crystals, without zero-point energy, spin–orbit coupling, a Hubbard U or long-range dispersion forces."}, "values": {"volume_Å3_per_atom": 13.49, "density_g_per_cm3": 5.91, "formation_energy_eV_per_atom": -0.374, "band_gap_eV": 0.0, "magnetic_order": "none"}, "structure": {"cell": {"a": 5.723, "c": 7.134}, "sites": [["Ni", "9d", 0.744, 0, 0], ["S", "6c", 0, 0, 0.2447]], "relaxed_in": "PBE", "starting_structure": "a measured one from the Crystallography Open Database", "before_relaxation": {"space_group": "R32", "cell": {"a": 5.746, "c": 7.135}, "sites": [["Ni", "9d", 0.747, 0, 0], ["S", "6c", 0, 0, 0.245]]}}, "measured": ["Measured at an unlisted temperature: a = 5.746 Å and c = 7.135 Å (Fleet, American Mineralogist 62, 341, 1977; COD 9000564). The relaxed volume is 0.8% smaller. In the measured cell, the relaxed fractional coordinates put every atom within 0.02 Å of its measured place."], "notes_on_the_results": {"notes": ["Relaxed Ni₃S₂: space group R32, 5 atoms in the primitive cell, 13.49 Å³ per atom, 5.91 g/cm³", "Neighbours: Ni has 4 S (2 at 2.25 and 2 at 2.28 Å) and 4 Ni (2 at 2.50 and 2 at 2.54 Å). S has 6 Ni (3 at 2.25 and 3 at 2.28 Å).", "Formation energy: −0.374 eV per atom, from ferromagnetic fcc Ni (space group Fm-3m) and orthorhombic S₈ (space group Fddd).", "Magnetism: no moments. No lower state came from starting with parallel spins.", "Band gap (PBE): none, so it is a metal. The density of states at the Fermi level, averaged over about 0.1 eV, is 0.42 per eV per atom."]}, "run_times": {"this_calculation": ["The learned potential PET-OMat, first guess at the structure, which DFT may not use (5 atoms): 16 s on 4 vCPUs (Intel Xeon).", "PBE single point, 5 runs (5 atoms): from 6 s (500 k-points, light settings) to 23 s (500 k-points, spin-polarised, light settings) on 4 vCPUs (Intel Xeon), summing to 60 s.", "PBE relaxation (5 atoms, 9×9×9 k-mesh, 5 steps): 32 s on 4 vCPUs (Intel Xeon).", "PBE single point with band energies (5 atoms, 686 k-points, bands at 371 k-points): 23 s on 4 vCPUs (Intel Xeon).", "Together these used 8.7 vCPU-minutes."]}}